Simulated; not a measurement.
{"formula": "AmAu4", "space_group": "I4/mmm", "property": "magnetic ground state among collinear orders", "method": {"name": "r²SCAN", "program": "dft", "known_error": "On compounds of Ce, Yb and the actinides in our tests, it told rightly whether a magnet has a net moment or is an antiferromagnet in 29 of 41, and gave moments to 30 of 43 that have no magnetic order."}, "notes": ["The moments are spins alone, and a site's is that within a sphere whose radius is about 0.4 of its atom's shortest bond.", "The values with spin–orbit coupling rest on a further run, with no atom moved and the spins started along c. All the others leave it out.", "Nearly all the compounds of Am from which the hull is built are copies of like elements' compounds, so a missing competing phase is likelier than usual.", "A partly filled 5f shell has several states in r²SCAN, and a calculation can end in one that is up to 0.1 eV per atom above the lowest, with another gap and another ranking of the magnetic orders. In our tests, r²SCAN's volumes for metals with moments on americium ran from 4 to 15% too large. In our tests against measurement, r²SCAN bound trivalent americium too weakly, by about 0.8 eV for each Am atom, and tetravalent by 0.4. So it can make americium divalent where it really isn't.", "The moments on americium are the spins alone, without the orbital moment. In trivalent americium, the usual kind, the orbital moment cancels the spin, so americium may really have no moment.", "DFT can miss strong correlation in the 5f bands of americium, so the real states at the Fermi level may be quite different.", "r²SCAN can give a metal moments that are too large, or that the real one lacks, and can choose the wrong order."], "caution": "Some of these results are doubtful; see the notes after them.", "structure": {"cell": {"a": 6.59, "c": 4.884}, "sites": [["Am", "2a", 0, 0, 0], ["Au", "8j", 0.2017, 0.5, 0]], "relaxed_in": "r²SCAN", "starting_structure": "a guess, made by putting other elements into another crystal's structure, with its cell estimated from like compounds, by learned potentials and a fit to DFT's volumes"}, "values": {"magnetic_order": "antiferromagnetic", "kind_of_order_is_decided_in_this_method": true, "net_moment_μB_per_formula_unit": 0.0, "site_moments_μB": {"Am": [6.41, -6.41]}, "with_spin_orbit": {"sizes_of_spin_moments_μB": {"Am": 6.16}}, "without_it_on_the_same_k_points": {"sizes_of_spin_moments_μB": {"Am": 6.41}}, "list_of_orders": [{"order": "the ground state's order (spins opposed in all of the Am–Am pairs at 4.91 Å, half at 5.26 Å and half at 6.58 Å)", "energy_meV_per_magnetic_atom": -33}, {"order": "spins opposed in all of the Am–Am pairs at 4.91 Å, half at 5.26 Å and all at 6.58 Å", "energy_meV_per_magnetic_atom": -28}, {"order": "spins opposed in all of the Am–Am pairs at 4.91 Å, half at 5.26 Å and none at 6.58 Å", "energy_meV_per_magnetic_atom": -26}, {"order": "spins opposed in none of the Am–Am pairs at 4.91 Å, all at 5.26 Å and none at 6.58 Å", "energy_meV_per_magnetic_atom": -10.2}, {"order": "parallel spins", "energy_meV_per_magnetic_atom": 0}]}, "ground_state": {"method": "r²SCAN", "program": "dft", "energy_above_hull_meV_per_atom": 40}, "notes_on_the_results": {"notes": ["By their coarse meshes of k-points, the list's energies can be several meV off.", "Spins are opposed in all of the Am–Am pairs at 4.88 Å and in half at 5.26 Å. The spins form alternating (101) layers, 3.9 Å apart.", "This is the lowest state found from six collinear starts. The list's distances and energies, per Am, are from rougher runs with fewer k-points, on the structure relaxed from parallel spins. With the two compared states relaxed and with the full k-points, this state lies 26 meV per Am below parallel spins. The list leaves out further states, from −0.7 up.", "In its magnetic order, a distortion strains the crystal by up to 0.4% and shifts atoms by up to 0.01 Å, which is averaged out in the structure that is given.", "Spin–orbit coupling takes the ground state's density of states at the Fermi level from 0.49 to 0.86 per eV per atom. So large a change may come from a sharp peak, and is then unreliable."]}}